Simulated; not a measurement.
{"formula": "CuBe2GaTe4", "space_group": "I-42m", "property": "lattice thermal conductivity", "of": {"temperature_K": 600}, "method": {"name": "the phonons' Boltzmann equation with three-phonon, four-phonon and isotope scattering, and wave-like tunnelling between branches, on forces from r²SCAN+rVV10", "program": "The DFT code, phono3py 4.13 and FourPhonon 1.3, with our own scripts for the force constants", "known_error": "In our test of r²SCAN near 300 K on 44 crystals that are bonded in three dimensions, it lay typically 13% above single crystals' measured values and 50% above polycrystals', and one in ten was off by a factor of 2."}, "notes": ["The crystal is taken as perfectly ordered, and any mixing of its elements on one kind of site, as in a solid solution, would usually lower the conductivity, and greatly if their masses differ widely.", "The conductivity is a mean over directions, for the perfect lattice as it is at 0 K, whether or not that survives to this temperature.", "The force constants were fitted to the forces in 140 randomly displaced supercells, with Born charges found by perturbation theory with r²SCAN.", "The strongest bonds set the cubic forces' share, which says little of a loosely held atom.", "The carriers' medians are weighted by the heat that each mode carries, and that of the free path needn't be the product of the other two. These medians follow whichever modes still carry the heat, so more scattering can raise them.", "Branches are counted from the lowest at each wavevector.", "The phonons' mesh has 1,210 wavevectors, and a listed mode's share of the heat is that of all its equivalent wavevectors together. The modes nearest Γ also stand for the longer waves that the mesh misses, so their shares, and those of the lowest frequencies, depend on the mesh. The four-phonon rates are sampled at random, so the lifetime and share of a mode that is scattered mostly that way can be far off.", "Tunnelling between branches is in the conductivity, and is left out of the shares of the heat and of the medians.", "The grains' walls are taken to scatter every phonon. The values by axis within one grain have the bulk crystal's tunnelling.", "Wavevectors q are in the reciprocal axes of the conventional cell.", "The values leave out spin–orbit coupling.", "The remaining notes are on the crystal's structure and ground state.", "r²SCAN+rVV10 puts Cu's and Ag's filled d levels too high, so such a compound's gap is typically 0.6 to 1.1 eV too narrow, and can close.", "With spin–orbit coupling a gap in r²SCAN+rVV10 is usually too narrow, so it needn't be nearer the real one than the gap without."], "values": {"conductivity_W_per_m_K": 9.3, "conductivity_by_axis_W_per_m_K": {"a": 9.8, "b": 9.8, "c": 8.3}, "isotopically_pure_conductivity_W_per_m_K": 9.5, "conductivity_in_100_nm_grains_W_per_m_K": 5.0, "conductivity_by_axis_within_one_100_nm_grain_W_per_m_K": {"a": 5.5, "b": 5.5, "c": 4.0}, "frequency_below_which_heat_is_carried_in_100_nm_grains_cm-1": {"50%": 60, "90%": 115}, "percent_of_heat_by_the_lowest_three_branches_in_100_nm_grains": 59, "lattice_thermal_diffusivity_mm2_per_s": 5.7, "isochoric_heat_capacity_MJ_per_m3_K": 1.64, "heat_carriers": {"median_free_path_nm": 68, "median_speed_km_per_s": 2.1, "median_lifetime_ps": 30, "percent_of_heat_capacity_that_carries_half_the_heat": 1.6}, "frequency_below_which_heat_is_carried_cm-1": {"50%": 47, "90%": 96}, "percent_of_heat_by_frequency_cm-1": {"0 to 20": 11, "20 to 40": 31, "40 to 60": 27, "60 to 80": 14, "80 to 100": 9, "100 to 120": 4, "over 120": 5}, "percent_of_heat_by_branch": {"1": 32, "2": 22, "3": 21, "4": 2, "5": 4, "6": 3, "7 to 24": 16}, "modes_that_carry_the_most_heat": [{"branch": 1, "at": "q = (1/11, 0, 1/5)", "equivalent_wavevectors": 8, "frequency_cm-1": 16, "speed_km_per_s": 2.0, "lifetime_ps": 440, "percent_of_heat": 4.2}, {"branch": 3, "at": "q = (1/11, 0, 0)", "equivalent_wavevectors": 4, "frequency_cm-1": 21, "speed_km_per_s": 4.0, "lifetime_ps": 200, "percent_of_heat": 4.1}, {"branch": 3, "at": "q = (0, 0, 1/5)", "equivalent_wavevectors": 2, "frequency_cm-1": 23, "speed_km_per_s": 4.0, "lifetime_ps": 200, "percent_of_heat": 2.4}, {"branch": 3, "at": "q = (1/11, 0, 1/5)", "equivalent_wavevectors": 8, "frequency_cm-1": 34, "speed_km_per_s": 4.2, "lifetime_ps": 44, "percent_of_heat": 1.9}, {"branch": 1, "at": "q = (1/11, 1/11, 0)", "equivalent_wavevectors": 4, "frequency_cm-1": 15, "speed_km_per_s": 2.0, "lifetime_ps": 400, "percent_of_heat": 1.8}, {"branch": 2, "at": "q = (1/11, 0, 0)", "equivalent_wavevectors": 4, "frequency_cm-1": 14, "speed_km_per_s": 2.7, "lifetime_ps": 180, "percent_of_heat": 1.7}, {"branch": 1, "at": "q = (1/11, 1/11, 1/5)", "equivalent_wavevectors": 8, "frequency_cm-1": 21, "speed_km_per_s": 2.1, "lifetime_ps": 180, "percent_of_heat": 1.7}, {"branch": 2, "at": "q = (1/11, 0, 1/5)", "equivalent_wavevectors": 8, "frequency_cm-1": 22, "speed_km_per_s": 2.7, "lifetime_ps": 86, "percent_of_heat": 1.6}], "heat_capacity_weighted_anharmonic_linewidth_percent_of_frequency": 2.0, "that_linewidth_without_four_phonon_scattering_percent": 0.6, "cubic_forces_at_classical_thermal_displacements_percent_of_harmonic": 26, "four_phonon_percent_of_heat_carrying_phonons_scattering": 20, "tunnelling_percent_of_conductivity": 1}, "structure": {"cell": {"a": 5.818, "c": 11.63}, "sites": [["Cu", "2a", 0, 0, 0], ["Be", "4d", 0, 0.5, 0.25], ["Ga", "2b", 0, 0, 0.5], ["Te", "8i", 0.2443, 0.2443, 0.1332]], "relaxed_in": "r²SCAN+rVV10", "starting_structure": "a calculated one, made by putting other elements into a structure from the Materials Project or the Crystallography Open Database and relaxing it with the learned potential PET-OMat"}, "ground_state": {"method": "r²SCAN+rVV10", "program": "dft", "energy_above_hull_meV_per_atom": 18, "magnetic_order": "none"}, "notes_on_the_results": {"notes": ["The conductivity would be 31% higher without four-phonon scattering, and 2% lower in the relaxation-time approximation.", "Our own correction for the longest sound waves, which phono3py's mesh samples poorly, gives 10% of the conductivity.", "By the fitted force constants, the lowest optical mode at Γ is 77 cm⁻¹, moving the atoms mostly perpendicular to c, with 76% of its kinetic energy on Te and 16% on Cu; and the lowest mode of the waves that double the cell, at q = (1/2, 1/2, 0), is 51 cm⁻¹, moving the atoms mostly perpendicular to c, with 61% of its kinetic energy on Te, 21% on Cu and 18% on Ga.", "A separate calculation of its harmonic spectrum, by frozen waves, found no imaginary mode at its own wavevectors."]}, "run_times": {"this_property": ["Drawing of randomly displaced supercells: 2 s on 4 vCPUs (AMD EPYC).", "r²SCAN+rVV10 single point, 116 runs: from 8 s (40 atoms, 6 k-points) to 26 s (40 atoms, 12 k-points) on 16 vCPUs (AMD EPYC), summing to 26 min.", "r²SCAN+rVV10 single point, 28 runs (24 atoms): from 18 s to 27 s (both of those: 12 k-points) on 4 vCPUs (AMD EPYC), summing to 10 min.", "r²SCAN DFPT permittivity and Born charges with their ground state (8 atoms, 75 k-points, 7×7×7 k-mesh for the density and further k-points of its own for the field's response): 2.4 min on 4 vCPUs (AMD EPYC).", "phono3py and FourPhonon, phonon Boltzmann transport with three-phonon scattering and randomly sampled four-phonon processes, after a fit of force constants to given forces (8 atoms, 1,210 three-phonon q-points): 4.5 min on 16 vCPUs (AMD EPYC).", "Together these used 9.0 vCPU-hours."]}}